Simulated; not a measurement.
{"material": "amorphous Sc₀.₈Ta₀.₂O₁.₂₄N₀.₃₁ on Si₃Ge", "family": "amorphous insulators on silicon, germanium and other cubic channels", "design": {"channel": "Si3Ge", "host": "Sc", "guest": "Ta", "share": 0.2, "nitrogen": 0.2}, "what": "one cell of amorphous Sc₀.₈Ta₀.₂O₁.₂₄N₀.₃₁", "formula": "Sc32Ta8N12O50", "method": "Quenched from the melt with the learned potential PET-MAD, which also gave the vibrations, and relaxed with its cell in r²SCAN (our DFT code). The gap with vibrations is from one snapshot, so its difference from the gap at rest is noisy. A gap is at Γ. It passes over one filled level for every 20 anions, and up to as many empty ones that are spread over fewer than ten atoms. The number of empty levels that are passed over is 0 in r²SCAN, 0 in HSE06, and in dielectric-dependent PBE0 0 at rest and 1 in the snapshot. So those four gaps may not all end on the same level. With no empty level passed over in each, and the same filled ones, the gaps would be 3.49, 4.35, 4.81 and 4.35 eV. Our DFT code is version 0.2.0, and VASP is version 6.6.1, in our patched build r10. PET-MAD gives forces in two ways, as the gradient of its energy and by a quicker direct prediction, which needn't agree with it. This cell was quenched with the gradient, and the glasses in the method's own check against measurements with the direct forces. The optical permittivity is from r²SCAN in VASP.", "check_against_measurements": {"summary": "This method failed its check, against internal photoemission from one group on 12 channels and photoemission from seven groups on silicon. Between channels, a change in the insulator's conduction edge over the channel's valence edge was 0.68 eV off (root mean square), where 0.5 was allowed and predicting no change gives 0.70. A change of insulator was 0.69 eV off for electrons, against 0.64, and 0.87 for holes, against 0.92. Without silica, both were about twice as far off as predicting no change. Against internal photoemission, the conduction edges of insulators other than silica lay 0.5 eV too low on silicon, on average, and 0.5 eV too high on germanium. Barriers for holes were 0.7 eV too high on average, and Al₂O₃'s and HfO₂'s on silicon 0.9 to 2.3 eV too high. Nine of the alloy channels weren't compared, SiGe among them. The channel's gap, which the barrier for electrons subtracts, is unchecked, as are the density, the permittivity and the bonds.", "properties": {}}, "caveats": ["By our own rule, a cell is partly crystallised if its cations' strongest Bragg peak is over half a perfect crystal's. Glassy ones have 0.15 to 0.4 of it, and some lie between.", "The hybrid's gaps of these glasses can miss those of real films by about 2 eV either way. Silica's is 9.9 eV against a measured 8.9 (Afanas'ev and Stesmans, 2000)."], "quench_ps": 13.8, "partly_crystallised": false, "density_g_cm3": 4.821, "optical_permittivity_zz": 4.686, "gap_ev": {"r2scan": 3.492, "hse06": 4.353, "dielectric_dependent_pbe0": 4.812, "dielectric_dependent_pbe0_with_vibrations": 4.545}, "cations": {"Sc": {"anions_around": 5.75, "median_bond_angstrom": 2.131}, "Ta": {"anions_around": 5.25, "median_bond_angstrom": 1.994}}, "largest_force_left_ev_angstrom": 0.048, "structure_from_learned_potential": {"lattice_angstrom": [[10.972, 0.0, 0.0], [0.0, 10.972, 0.0], [0.0, 0.0, 10.972]], "sites_fractional": [["O", 0.4381, 0.323, 0.4519], ["O", 0.7201, 0.5203, 0.7195], ["Ta", 0.4506, 0.81, 0.126], ["O", 0.9991, 0.1909, 0.3204], ["Sc", 0.8971, 0.0805, 0.4737], ["Sc", 0.0176, 0.2064, 0.0243], ["N", 0.1715, 0.6812, 0.7523], ["Sc", 0.2769, 0.0045, 0.6649], ["O", 0.3111, 0.7274, 0.1492], ["N", 0.1236, 0.3231, 0.1125], ["Sc", 0.5377, 0.4747, 0.6857], ["O", 0.6859, 0.2728, 0.8667], ["Sc", 0.8341, 0.2886, 0.2657], ["O", 0.7962, 0.3753, 0.4437], ["N", 0.948, 0.5118, 0.5833], ["Sc", 0.9689, 0.1443, 0.7422], ["Sc", 0.7282, 0.1249, 0.9843], ["Sc", 0.4589, 0.0356, 0.9252], ["N", 0.246, 0.1839, 0.2965], ["Sc", 0.2835, 0.534, 0.8012], ["O", 0.7005, 0.8883, 0.3967], ["Ta", 0.0281, 0.6868, 0.8597], ["Ta", 0.1206, 0.3323, 0.2944], ["Sc", 0.8136, 0.3737, 0.6338], ["O", 0.6303, 0.3237, 0.6174], ["O", 0.4895, 0.8785, 0.2851], ["O", 0.7378, 0.0006, 0.1184], ["O", 0.3954, 0.9928, 0.1008], ["N", 0.227, 0.4885, 0.2526], ["N", 0.5822, 0.6898, 0.1559], ["Ta", 0.3087, 0.2123, 0.4626], ["N", 0.7708, 0.6506, 0.442], ["O", 0.4391, 0.4283, 0.8259], ["Sc", 0.5921, 0.9248, 0.5493], ["N", 0.4419, 0.4041, 0.1273], ["O", 0.9735, 0.2253, 0.5756], ["O", 0.6886, 0.8197, 0.6696], ["O", 0.8906, 0.0383, 0.9138], ["O", 0.5528, 0.1611, 0.0402], ["N", 0.6762, 0.4859, 0.033], ["Sc", 0.3524, 0.7105, 0.6095], ["Sc", 0.6205, 0.162, 0.7165], ["Sc", 0.5207, 0.3258, 0.9542], ["Sc", 0.0645, 0.8289, 0.6226], ["O", 0.2906, 0.0273, 0.8516], ["O", 0.3296, 0.2635, 0.997], ["O", 0.517, 0.5515, 0.3499], ["Sc", 0.6157, 0.2565, 0.4322], ["O", 0.9126, 0.3244, 0.7855], ["Sc", 0.9064, 0.9201, 0.0953], ["Sc", 0.7486, 0.6651, 0.0417], ["O", 0.9622, 0.4252, 0.2841], ["O", 0.6614, 0.3574, 0.261], ["O", 0.0402, 0.8193, 0.97], ["O", 0.2864, 0.6745, 0.4204], ["O", 0.8487, 0.7596, 0.1612], ["O", 0.9149, 0.5711, 0.9346], ["O", 0.5885, 0.1015, 0.5471], ["Sc", 0.3479, 0.4955, 0.415], ["Sc", 0.3338, 0.8754, 0.4026], ["O", 0.3502, 0.0393, 0.4865], ["O", 0.0712, 0.0407, 0.0831], ["O", 0.4869, 0.6617, 0.7551], ["Sc", 0.801, 0.6602, 0.6402], ["O", 0.8118, 0.0667, 0.6643], ["O", 0.2461, 0.1888, 0.6328], ["Ta", 0.8967, 0.5307, 0.4199], ["O", 0.2419, 0.8512, 0.5685], ["Sc", 0.2781, 0.2359, 0.8205], ["Ta", 0.5782, 0.4891, 0.183], ["O", 0.6399, 0.0062, 0.8457], ["Ta", 0.5639, 0.8042, 0.8053], ["O", 0.3758, 0.5282, 0.602], ["O", 0.9405, 0.9592, 0.27], ["O", 0.4698, 0.838, 0.9481], ["O", 0.76, 0.1431, 0.3633], ["Sc", 0.647, 0.0177, 0.2743], ["O", 0.4859, 0.7815, 0.4981], ["N", 0.9239, 0.7601, 0.7422], ["Sc", 0.8118, 0.4057, 0.9249], ["O", 0.1872, 0.8777, 0.3009], ["Sc", 0.5969, 0.7192, 0.3572], ["O", 0.8457, 0.2644, 0.066], ["O", 0.1881, 0.3904, 0.7643], ["O", 0.7113, 0.777, 0.9007], ["O", 0.4618, 0.1831, 0.8026], ["O", 0.9458, 0.9024, 0.5], ["Sc", 0.8157, 0.9211, 0.783], ["Sc", 0.8793, 0.8052, 0.3537], ["Sc", 0.1085, 0.0367, 0.2594], ["Sc", 0.1227, 0.9826, 0.9015], ["O", 0.2262, 0.5478, 0.9742], ["Sc", 0.4071, 0.1665, 0.1662], ["O", 0.0077, 0.6626, 0.3564], ["O", 0.4603, 0.907, 0.7052], ["N", 0.1933, 0.3598, 0.4617], ["O", 0.5207, 0.1449, 0.302], ["Ta", 0.2637, 0.427, 0.0872], ["Sc", 0.1772, 0.682, 0.2787], ["O", 0.103, 0.175, 0.8721], ["Sc", 0.0883, 0.3692, 0.6169], ["N", 0.082, 0.9821, 0.7188]]}, "structure_after_r2scan": {"lattice_angstrom": [[10.795, 0.297, 0.112], [0.297, 10.898, 0.051], [0.112, 0.051, 11.293]], "sites_fractional": [["O", 0.4401, 0.31, 0.4485], ["O", 0.7252, 0.5338, 0.7019], ["Ta", 0.4422, 0.8047, 0.1244], ["O", 0.0098, 0.2011, 0.2509], ["Sc", 0.8451, 0.0694, 0.5219], ["Sc", 0.0401, 0.2039, 0.059], ["N", 0.1822, 0.6749, 0.7491], ["Sc", 0.2782, 0.9988, 0.6765], ["O", 0.3047, 0.7165, 0.1394], ["N", 0.1963, 0.2889, 0.1233], ["Sc", 0.5474, 0.4921, 0.6726], ["O", 0.689, 0.2728, 0.865], ["Sc", 0.8385, 0.2958, 0.2578], ["O", 0.793, 0.3836, 0.4337], ["N", 0.9519, 0.5111, 0.5699], ["Sc", 0.9641, 0.1475, 0.7547], ["Sc", 0.7272, 0.1276, 0.9861], ["Sc", 0.4592, 0.038, 0.9279], ["N", 0.2475, 0.1521, 0.3207], ["Sc", 0.2847, 0.5116, 0.8115], ["O", 0.6868, 0.8879, 0.3948], ["Ta", 0.0414, 0.6739, 0.8671], ["Ta", 0.1347, 0.3307, 0.291], ["Sc", 0.8144, 0.3802, 0.6252], ["O", 0.6341, 0.3256, 0.6151], ["O", 0.4657, 0.8594, 0.2841], ["O", 0.7376, 0.008, 0.118], ["O", 0.3955, 0.9916, 0.1022], ["N", 0.2196, 0.4886, 0.2522], ["N", 0.582, 0.6852, 0.1541], ["Ta", 0.3137, 0.1985, 0.4683], ["N", 0.7667, 0.6545, 0.4397], ["O", 0.4725, 0.4683, 0.822], ["Sc", 0.5697, 0.9314, 0.549], ["N", 0.4389, 0.4208, 0.1079], ["O", 0.9531, 0.2131, 0.5752], ["O", 0.6882, 0.833, 0.6704], ["O", 0.8912, 0.0244, 0.9258], ["O", 0.5312, 0.1723, 0.0351], ["N", 0.6848, 0.4835, 0.0345], ["Sc", 0.3324, 0.6952, 0.61], ["Sc", 0.6246, 0.1657, 0.7244], ["Sc", 0.5123, 0.3388, 0.9411], ["Sc", 0.0604, 0.8316, 0.6361], ["O", 0.286, 0.0335, 0.8585], ["O", 0.3141, 0.3517, 0.9316], ["O", 0.5137, 0.546, 0.3445], ["Sc", 0.6269, 0.2679, 0.4293], ["O", 0.9165, 0.3352, 0.769], ["Sc", 0.9075, 0.9145, 0.0975], ["Sc", 0.7555, 0.6623, 0.0377], ["O", 0.9708, 0.425, 0.2793], ["O", 0.6567, 0.3533, 0.2537], ["O", 0.043, 0.8105, 0.9675], ["O", 0.2795, 0.6691, 0.4267], ["O", 0.8456, 0.7577, 0.1571], ["O", 0.9142, 0.5667, 0.9365], ["O", 0.6421, 0.0988, 0.5459], ["Sc", 0.3491, 0.4891, 0.4175], ["Sc", 0.3307, 0.8743, 0.4131], ["O", 0.388, 0.0289, 0.5085], ["O", 0.079, 0.0234, 0.0891], ["O", 0.4852, 0.6808, 0.7314], ["Sc", 0.8096, 0.6722, 0.6331], ["O", 0.8089, 0.0699, 0.7014], ["O", 0.2331, 0.1774, 0.6292], ["Ta", 0.8975, 0.532, 0.414], ["O", 0.2363, 0.8577, 0.5735], ["Sc", 0.261, 0.2318, 0.8162], ["Ta", 0.5767, 0.4928, 0.1729], ["O", 0.6407, 0.0117, 0.862], ["Ta", 0.5613, 0.8071, 0.8016], ["O", 0.3793, 0.5171, 0.5947], ["O", 0.9312, 0.9541, 0.2701], ["O", 0.468, 0.8341, 0.948], ["O", 0.7766, 0.1525, 0.361], ["Sc", 0.6739, 0.0276, 0.2804], ["O", 0.4792, 0.7783, 0.5024], ["N", 0.9293, 0.7508, 0.7511], ["Sc", 0.8214, 0.4013, 0.9225], ["O", 0.1851, 0.8704, 0.3108], ["Sc", 0.5877, 0.7163, 0.3584], ["O", 0.8587, 0.2678, 0.057], ["O", 0.1878, 0.3875, 0.7391], ["O", 0.7098, 0.771, 0.8955], ["O", 0.4563, 0.193, 0.8041], ["O", 0.9255, 0.8939, 0.5152], ["Sc", 0.8154, 0.9109, 0.8036], ["Sc", 0.8725, 0.807, 0.3594], ["Sc", 0.0987, 0.0264, 0.2639], ["Sc", 0.1165, 0.979, 0.9088], ["O", 0.1792, 0.5547, 0.9681], ["Sc", 0.404, 0.1564, 0.1783], ["O", 0.0048, 0.6641, 0.3521], ["O", 0.4675, 0.9355, 0.7179], ["N", 0.1935, 0.3506, 0.4553], ["O", 0.5269, 0.1384, 0.3019], ["Ta", 0.2619, 0.4461, 0.0845], ["Sc", 0.1769, 0.685, 0.2835], ["O", 0.0905, 0.1796, 0.8899], ["Sc", 0.0834, 0.356, 0.6069], ["N", 0.0796, 0.9828, 0.7313]]}, "run_times": ["r²SCAN and HSE06 on the channel's crystal in our DFT code (8 atoms): 120 s on 16 vCPUs (Intel Xeon).", "melt and quench of the insulator on the channel with PET-MAD, 10 runs (230 atoms): 471 to 2,065 s each on 16 vCPUs (AMD EPYC, Intel Xeon).", "r²SCAN relaxation of the stack in our DFT code, 10 runs (230 atoms): 174 to 432 s each on 16 vCPUs (AMD EPYC, Intel Xeon).", "melt, quench and vibrations of the glass with PET-MAD, on its energy's gradient, 6 runs (102 atoms): 2,633 to 3,843 s each on 4 vCPUs (AMD EPYC).", "r²SCAN relaxation of the glass in our DFT code, 6 runs (102 atoms): 72 to 853 s each on 16 vCPUs (AMD EPYC, Intel Xeon).", "levels of the glass in our DFT code, once with HSE06 and twice with dielectric-dependent PBE0, 6 runs (102 atoms): 200 to 387 s each on 16 vCPUs (AMD EPYC, Intel Xeon)."]}